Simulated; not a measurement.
{"formula": "Ca2AlTaO6", "space_group": "P2_1/c", "property": "relaxed structure and ground state", "method": {"name": "r²SCAN+D3", "program": "dft", "in_general": "The crystal is relaxed with density functional theory in a plane-wave PAW code, using r²SCAN+D3, with spin. That is r²SCAN, a meta-GGA functional, with the D3(BJ) correction for dispersion forces. DFT starts from a learned potential's guess (PET-MAD or PET-OMat) where that lies near the starting structure, and from the starting structure too where the guess goes far. A few collinear magnetic orders are tried wherever a moment survives, and the relaxation keeps the starting symmetry unless such an order lowers it. All this is at 0 K, for perfectly ordered crystals, without zero-point energy, spin–orbit coupling or a Hubbard U. D3 adds an attraction between pairs of atoms, whose strength goes by their elements and their numbers of neighbours. It is used with Becke–Johnson damping and without its three-body term. D4 has one, but its pair terms differ too, since they depend on charges and have other fitted numbers. In the binding between layers, chains or molecules, that difference outweighed the triples in about half of 38 crystals that we compared. For some elements the pairs' strength can change abruptly with the number of neighbours, which put steps of up to 75 meV per atom in the energies of their measured crystals as we scaled the cells. Such steps turned up with Cr, Mn, Fe, Co, Ni, Ge, Mo, Tc, Ru, Pd, In, Sn, W, Re, Tl and Pb, though seldom with some of them."}, "structure": {"cell": {"a": 5.345, "b": 5.406, "c": 9.269, "beta": 125.07}, "sites": [["Ca", "4e", 0.2414, 0.0361, 0.749], ["Al", "2a", 0, 0, 0], ["Ta", "2d", 0.5, 0, 0.5], ["O", "4e", 0.1696, 0.2171, 0.4625], ["O", "4e", 0.2449, 0.7084, 0.4619], ["O", "4e", 0.3175, 0.0162, 0.2449]], "relaxed_in": "r²SCAN+D3", "starting_structure": "a calculated one from the Open Quantum Materials Database", "before_relaxation": {"space_group": "P2_1/c", "cell": {"a": 5.363, "b": 5.422, "c": 9.299, "beta": 125.05}, "sites": [["Ca", "4e", 0.2402, 0.0368, 0.7486], ["Al", "2a", 0, 0, 0], ["Ta", "2d", 0.5, 0, 0.5], ["O", "4e", 0.1678, 0.2178, 0.4607], ["O", "4e", 0.2423, 0.7085, 0.4599], ["O", "4e", 0.3206, 0.0173, 0.2447]]}}, "values": {"volume_Å3_per_atom": 10.96, "density_g_per_cm3": 5.82, "formation_energy_eV_per_atom": -3.416, "band_gap_eV": 4.79, "least_direct_gap_eV": 4.88, "magnetic_order": "none"}, "notes_on_the_results": {"notes": ["Relaxed Ca₂AlTaO₆: space group P2_1/c, 20 atoms in the primitive cell, 10.96 Å³ per atom, 5.82 g/cm³", "Neighbours: Ca has 10 O (8 at 2.34 to 2.67 and 2 at 3.02 to 3.03 Å) [2 more O at 3.21 to 3.22 Å]. Al has 6 O (2 at 1.90 and 4 at 1.91 Å) [AlO₆ octahedron]. Ta has 6 O (2 at 1.97 and 4 at 1.98 Å) [TaO₆ octahedron]. O1 has 1 Al at 1.91 Å, 1 Ta at 1.98 Å (Al–O–Ta 156°) and 3 Ca (1 at 2.36, 1 at 2.59 and 1 at 2.64 Å). O2 has 1 Al at 1.91 Å, 1 Ta at 1.98 Å (Al–O–Ta 156°) and 3 Ca (1 at 2.37, 1 at 2.58 and 1 at 2.67 Å). O3 has 1 Al at 1.90 Å, 1 Ta at 1.97 Å (Al–O–Ta 156°) and 4 Ca (2 at 2.34 to 2.46 and 2 at 3.02 to 3.03 Å). The shortest Ca–Al distance is 3.14 Å, Ca–Ta 3.15 Å, Ca–Ca 3.74 Å and Al–Ta 3.79 Å.", "Formation energy: −3.416 eV per atom, from fcc Ca (space group Fm-3m), fcc Al (space group Fm-3m), bcc Ta (space group Im-3m) and O₂ molecules.", "Magnetism: no moments survive from a start with parallel spins.", "Band gap (r²SCAN+D3): 4.79 eV, indirect, from a point near k = (0.4, 0.39, −0.4) to Γ. The least direct gap is 4.88 eV, at Γ. Here k is in the reciprocal axes of the conventional cell."]}, "run_times": {"this_calculation": ["r²SCAN+D3 single point (20 atoms, 36 k-points, spin-polarised): 19 s on 4 vCPUs (Intel Xeon).", "r²SCAN+D3 single point (20 atoms, 200 k-points): 7 s on 16 vCPUs (AMD EPYC).", "r²SCAN+D3 relaxation (20 atoms, 36 k-points, 5 steps): 7 s on 16 vCPUs (AMD EPYC).", "r²SCAN+D3 single point with band energies (20 atoms, 36 k-points, bands at 97 k-points): 7 s on 16 vCPUs (AMD EPYC).", "r²SCAN+D3 single point with band energies (20 atoms, 36 k-points, bands at 25 k-points): 15 s on 4 vCPUs (Intel Xeon).", "s-dftd3, D3 dispersion energies at several volumes (20 atoms): 1 s on 4 vCPUs (AMD EPYC).", "Together these used 7.9 vCPU-minutes."]}}